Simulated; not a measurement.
{"formula": "LiTaO2", "space_group": "P6_3/mmc", "property": "surface energy and band edges", "of": {"face": "(1 0 -1 2)", "termination": "O, with Ta at 0.57 Å beneath it as cut"}, "method": {"name": "r²SCAN on a slab, with HSE06 for the band edges that are marked so", "program": "dft", "known_error": "In our tests on ten faces, ionisation energies were on average 0.4 eV off in HSE06 and 0.8 in r²SCAN, and up to 1.1 and 1.7 too low (MgO), and seven faces' affinities 0.3 and 0.4 eV off on average, and up to 0.9 and 1.2; the surface energy is untested."}, "notes": ["Those differ slightly, which adds to the error of any difference between the runs, and can by itself fail a check.", "The band edges given are the crystal's own.", "The surface stress is rough: in our test on one face of a metal, it went from 0.8 to 1.9 N/m with the mesh and the thickness.", "The cut breaks 17.9 Li–O (2.11 Å), 11.9 Ta–O (2.14 Å) and 11.9 Ta–Ta (2.89 Å) bonds per nm², for the two new faces together.", "The slab is bare and stoichiometric. A learned potential (PET-OMat) chose its cut and starting positions, from which r²SCAN relaxed it, with its middle held. A reconstruction may have been missed.", "The remaining notes are on the crystal's structure and ground state.", "The gap in r²SCAN is typically 20 to 30% too narrow, by our tests.", "With spin–orbit coupling a gap in r²SCAN is usually too narrow, so it needn't be nearer the real one than the gap without."], "caution": "Some of these results are doubtful; see the notes after them.", "structure": {"cell": {"a": 2.891, "c": 10.48}, "sites": [["Li", "2a", 0, 0, 0], ["Ta", "2c", "1/3", "2/3", 0.25], ["O", "4f", "1/3", "2/3", 0.6227]], "relaxed_in": "r²SCAN", "starting_structure": "a calculated one from the Alexandria database", "slab": {"atoms": 64, "thickness_A": 18.1, "surface_cell": {"a": 2.89, "b": 11.61, "gamma": 90.0}}}, "values": {"surface_energy_J_per_m2": 2.09, "ionisation_energy_eV": 4.49, "electron_affinity_eV": 2.36, "ionisation_energy_hse06_eV": 4.66, "electron_affinity_hse06_eV": 1.95, "work_function_eV": 4.22, "gap_at_face_eV": 0.0, "tensile_surface_stress_averaged_over_directions_N_per_m": 2.0, "outer_atoms_move_out_from_slab_middle_A": {"O": -0.18}}, "ground_state": {"method": "r²SCAN", "program": "dft", "energy_above_hull_meV_per_atom": 0, "magnetic_order": "none"}, "notes_on_the_results": {"notes": ["The face has states of its own at the Fermi level. Moments or a larger reconstruction could open a gap and lower the energy.", "HSE06 was run on a mesh that is coarse for a slab with no gap, so its band edges are less sure.", "The values leave out spin–orbit coupling, which takes the crystal's gap from 2.13 to 1.91 eV, and can move both band edges."]}, "run_times": {"this_property": ["The learned potential PET-OMat, first guess at the structure, which DFT may not use (8 atoms): 9 s on 4 vCPUs (Intel Xeon).", "The learned potential PET-OMat, screening and relaxations of candidate slabs, 3 runs (at most 128 atoms): from 64 s (1 face) to 4.2 min (14 faces) on 16 vCPUs (AMD EPYC), summing to 6.5 min.", "r²SCAN relaxation in a fixed cell, 8 runs (cell with vacuum): from 6 s (16 atoms, 24 k-points, 6 steps) to 98 s (56 atoms, 52 k-points, 5 steps) on 16 vCPUs (AMD EPYC), summing to 4.6 min.", "r²SCAN single point, 6 runs: from 12 s (16 atoms, 24 k-points, cell with vacuum) to 67 s (8 atoms, 2,755 k-points) on 4 vCPUs, summing to 3.1 min.", "r²SCAN single point, 5 runs (cell with vacuum): from 12 s (40 atoms, 14 k-points) to 48 s (64 atoms, 95 k-points) on 16 vCPUs, summing to 2.8 min.", "r²SCAN single point (32 atoms, 60 k-points, cell with vacuum): 16 s on 16 vCPUs (AMD EPYC).", "r²SCAN single point with band energies (32 atoms, 60 k-points, bands at 43 k-points, cell with vacuum): 32 s on 16 vCPUs (AMD EPYC).", "HSE06 single point with band energies (8 atoms, 192 k-points, bands at 3 k-points): 9 s on 16 vCPUs (AMD EPYC).", "r²SCAN single point with band energies, 2 runs (8 atoms, bands at 1 k-point): 7 s (192 k-points) and 7 s (98 k-points) on 4 vCPUs (AMD EPYC).", "r²SCAN single point with band energies (56 atoms, 114 k-points, bands at 27 k-points, cell with vacuum): 60 s on 16 vCPUs (AMD EPYC).", "HSE06 single point, 3 runs (cell with vacuum): from 54 s (16 atoms, 24 k-points) to 8.1 min (40 atoms, 14 k-points) on 16 vCPUs (AMD EPYC), summing to 16 min.", "Together these used 8.6 vCPU-hours.", "These runs were for 3 cuts of its faces together."]}}